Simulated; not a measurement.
{"formula": "Y3Mg2Ir2PtZn", "space_group": "Amm2", "property": "optical response and colour of a metal", "method": {"name": "r²SCAN", "program": "dft", "known_error": "In our tests on 21 metals, its reflectance near 633 nm missed the measured one by 4 percentage points in the median, but by 19 to 28 in copper, TiN and AuAl₂, and in an earlier test by 38 in VN."}, "notes": ["The spectrum is that of independent particles, without local fields or spin–orbit coupling. The free electrons' damping isn't calculated, but taken as 0.1 eV. The transitions between bands are smeared by 0.1 eV, and their lifetimes, which would smooth peaks and dips, are left out.", "A reflectance is a flat surface's at normal incidence, and the colour is that of its mirror reflection in daylight. They and ε are means over polarisations. The film is free-standing and has that mean ε, and the sunlight is AM1.5G. The sphere is far smaller than the wavelength, and a value for a range is a mean over photon energy. The dip is the lowest clear local minimum from 390 to 750 nm, and its place is only rough.", "The lowest plasmon is taken as the first energy at which ε₁ rises through zero with an ε₂ under 2, or under 5 if that zero is sharp. The strongest peak of energy loss can lie far higher. Over 8 eV ε₁ often grazes zero, so the plasmon can be many eV wide, and another zero could have counted. Its energy hasn't been tested against measurement."], "structure": {"cell": {"a": 3.971, "b": 12.562, "c": 7.253}, "sites": [["Y", "2a", 0, 0, 0], ["Y", "4d", 0, 0.2017, 0.3671], ["Mg", "4e", 0.5, 0.1221, 0.7003], ["Ir", "4e", 0.5, 0.1667, 0.0763], ["Pt", "2a", 0, 0, 0.5708], ["Zn", "2b", 0.5, 0, 0.3234]], "relaxed_in": "r²SCAN", "starting_structure": "a calculated one from the Open Quantum Materials Database"}, "values": {"unscreened_plasma_energy_of_free_electrons_eV": 3.2, "least_unscreened_plasma_energy_over_polarisations_eV": 2.83, "polarisation_of_plasmon_and_onset": "along a", "lowest_plasmon_eV": 12.8, "interband_onset_eV": null, "reflectance_percent": {"450 nm": 56, "550 nm": 53, "633 nm": 61, "650 nm": 63}, "permittivity_at_633_nm": {"ε1": -6.7, "ε2": 20}, "dip_in_reflectance": {"wavelength_nm": 520, "reflectance_percent": 52}, "interband_ε2": {"0.5 eV": 60, "0.75 eV": 46, "1 eV": 39, "1.25 eV": 38, "1.5 eV": 31, "2 eV": 19, "3 eV": 14, "5 eV": 6.3}, "plasmonic_quality_−ε1/ε2_at_633_nm": 0.35, "colour_CIELAB": {"L*": 79, "a*": 6, "b*": 0, "C*": 6}, "sunlight_absorbed_by_an_opaque_piece_percent": 39, "daylight_through_a_10_nm_film_percent": 26, "width_of_hyperbolic_range_eV": 0.0, "absorption_of_a_small_sphere_in_water_um2_per_um3": {"400 to 700 nm": 16, "700 to 1350 nm": 4.4}, "mean_interband_ε2_from_800_to_2500_nm": 41}, "ground_state": {"method": "r²SCAN", "program": "dft", "energy_above_hull_meV_per_atom": 4, "magnetic_order": "none"}, "notes_on_the_results": {"notes": ["The DFT code found the electrons' ground state again for the spectrum, with its own PAW datasets, at the structure that an earlier build had relaxed. The spectrum's ε₁ includes, at each photon energy, the part from the empty bands above those that are summed, and from the atoms' cores where their datasets allow that.", "The free electrons' plasma energy is 3.20 eV (3.8 along a, 2.9 along b and 2.8 along c). The plasmon is given for light polarised along a, where the crystal conducts best. That polarisation's ε₁ first rises through zero at 1.21 eV, but with an ε₂ of 21 that is too damped to count as a plasmon. The lowest zero that is sharp, or has little loss, is the plasmon at 12.80 eV.", "For light polarised along a, the ε₂ of the transitions between bands is already over 1 at 0.3 eV, the lowest energy that is looked at, so no onset is given. A clear window, in which it stays under 1 just above the plasmon, is looked for only where the plasmon lies under 5 eV.", "At 633 nm, depending on the polarisation, it reflects 56% along a, 63% along b and 66% along c, a contrast of 10 points.", "The absorption of a small sphere of it in water has no strong, clear peak between 0.5 and 5 eV, but rises to 86 μm² per μm³ by 5 eV. The sphere's plasmon needs ε₁ near −3.5 and a small ε₂.", "From 0.49 eV to 1.79 eV, ε₁ is negative for one polarisation and positive for another, and that is the widest of several such stretches. But to count as hyperbolic it has to be larger in size than ε₂ in both, and no such range is 0.05 eV wide. Within that stretch it comes nearest at 1.00 eV, where ε is −11 + 24i along a, 7.9 + 50i along b and 12 + 46i along c."]}, "run_times": {"this_property": ["r²SCAN single point with independent-particle optics (9 atoms, 360 k-points, 85 empty bands, k·p interpolation between 180 of the k-points): 53 s on 16 vCPUs (Intel Xeon)."]}}